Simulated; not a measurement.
{"formula": "La3BiO4Se3", "space_group": "Amm2", "property": "relaxed structure and formation energy", "method": {"name": "r²SCAN", "program": "dft", "known_error": "On oxides and halides in our tests, it missed measured formation enthalpies by 0.07 eV per atom and volumes by 1% on average. Its competing phases and elements may have used any of our builds. Put on one zero, their energies agreed within 0.13 meV per atom in nine of ten, but about one magnetic run in fifty ended in another state."}, "notes": ["A learned potential took the relaxation's first steps, and DFT finished it. No distortion of lower symmetry was looked for, except any that an order of spins or orbitals brings, so the crystal may be unstable against one.", "The values with spin–orbit coupling rest on a further run, with no atom moved. All the others leave it out. In our tests on four compounds of Pb, formation energies lay 0.12 eV per atom below measured enthalpies on average without the coupling, and 0.03 below with it.", "The hull is built from a list of measured and predicted phases of these elements, in the same method. Most of those were relaxed by a learned potential and then loosely by DFT, which in a few left the potential's cell as it was.", "Without spin–orbit coupling, which lowers free atoms of Tl, Pb, Bi and Po, the cohesive energy is too high.", "A label such as La1 counts that element's sites, in the structure's order.", "The formation energy is relative to double hcp La, rhombohedral Bi, O₂ molecules and trigonal Se.", "Our list of phases has no other structure of this formula, so none was compared.", "Without spin–orbit coupling, the gap in r²SCAN of a compound of Pb, Bi or Po can be far wider than the real one, as it is in PbTe and Bi₂Te₃.", "With spin–orbit coupling a gap in r²SCAN is usually too narrow, so it needn't be nearer the real one than the gap without."], "caution": "Some of these results are doubtful; see the notes after them.", "values": {"formation_energy_eV_per_atom": -2.561, "energy_above_hull_meV_per_atom": 25, "cohesive_energy_eV_per_atom": 5.56, "band_gap_eV": 1.73, "gap_is_direct": true, "least_direct_gap_eV": 1.73, "density_g_per_cm3": 6.71, "volume_Å3_per_atom": 20.84, "magnetic_order": "none", "formation_energy_with_spin_orbit_eV_per_atom": -2.519, "band_gap_with_spin_orbit_eV": 1.54, "least_direct_gap_with_spin_orbit_eV": 1.66, "dimensions_of_bonding": 3, "is_polar": true, "nearest_neighbours_Å": {"Bi–O": 2.32, "La–O": 2.34, "Se–Se": 2.49}, "neighbours": {"La1": "4 O (2 at 2.34 and 2 at 2.44 Å) and 2 Se at 3.23 Å [5 more Se at 4.08 to 4.12 Å]", "La2": "4 O (2 at 2.40, 1 at 2.42 and 1 at 2.43 Å) and 4 Se (2 at 3.21 and 2 at 3.30 Å)", "Bi": "4 O (2 at 2.32 and 2 at 2.37 Å) and 4 Se at 3.22 Å", "O1": "4 La (2 at 2.34 and 2 at 2.42 Å)", "O2": "2 Bi at 2.37 Å and 2 La at 2.43 Å", "O3": "1 Bi at 2.32 Å and 3 La (2 at 2.40 and 1 at 2.44 Å)", "Se1": "2 Se at 3.07 Å and 6 La (2 at 3.23 and 4 at 3.30 Å)", "Se2": "2 Se at 2.49 and 3.07 Å, 2 La at 3.21 Å and 2 Bi at 3.22 Å"}, "shortest_distances_of_other_pairs_Å": {"La–Bi": 3.73, "La–La": 3.8}, "lowest_mixture_of_other_formulas": [{"formula": "La4O4Se3", "space_group": "Amm2", "share_of_atoms": 0.7, "formation_energy_eV_per_atom": -3.128, "structure_is_from": "the Materials Project"}, {"formula": "Bi2O2Se", "space_group": "I4/mmm", "share_of_atoms": 0.159, "formation_energy_eV_per_atom": -1.048, "structure_is_from": "the Materials Project"}, {"formula": "La2O2(SeO3)", "space_group": "Cmc2_1", "share_of_atoms": 0.073, "formation_energy_eV_per_atom": -2.755, "structure_is_from": "our own calculations"}, {"formula": "Bi2Se3", "space_group": "R-3m", "share_of_atoms": 0.068, "formation_energy_eV_per_atom": -0.431, "structure_is_from": "the Materials Project"}], "energy_above_that_mixture_meV_per_atom": 25}, "structure": {"cell": {"a": 8.495, "b": 4.069, "c": 13.265}, "sites": [["La", "2a", 0, 0, 0], ["La", "4c", 0.2378, 0, 0.3121], ["Bi", "2b", 0.5, 0, 0.9776], ["O", "2a", 0, 0, 0.4127], ["O", "2b", 0.5, 0, 0.3862], ["O", "4c", 0.2494, 0, 0.9084], ["Se", "2a", 0, 0, 0.6892], ["Se", "4c", 0.3534, 0, 0.6407]], "relaxed_in": "r²SCAN", "before_relaxation": {"source": "a calculated one, made by putting other elements into a structure from the Materials Project or the Crystallography Open Database and relaxing it with the learned potential PET-OMat", "space_group": "Amm2", "cell": {"a": 8.526, "b": 4.093, "c": 13.25}, "sites": [["La", "2a", 0, 0, 0], ["La", "4c", 0.2385, 0, 0.3137], ["Bi", "2b", 0.5, 0, 0.9809], ["O", "2a", 0, 0, 0.4123], ["O", "2b", 0.5, 0, 0.385], ["O", "4c", 0.2464, 0, 0.9082], ["Se", "2a", 0, 0, 0.688], ["Se", "4c", 0.3504, 0, 0.638]]}}, "notes_on_the_results": {"notes": ["In a separate calculation of its elastic constants at 0 K, a strain lowered the structure's energy, so it came out mechanically unstable. These values are for it undistorted.", "Through its 4 O and 2 Se, La1 shares edges with 8 La, and corners with 4 La (La–Se–La 141°) and 2 Bi. Through its 4 O and 4 Se, La2 shares faces with 3 La, edges with 3 La and 3 Bi, and corners with 5 La and 2 Bi. Through its 4 O and 4 Se, Bi shares faces with 2 Bi, edges with 6 La, and corners with 6 La.", "No moments survive from a start with parallel spins.", "The band gap is direct, at the zone-boundary point k = (0.5, 0, 0). Here k is in the reciprocal axes of the conventional cell."]}, "run_times": {"relaxation_and_ground_state": ["r²SCAN single point, 3 runs (11 atoms): from 11 s (45 k-points) to 30 s (162 k-points) on 4 vCPUs (AMD EPYC), summing to 63 s.", "r²SCAN relaxation (11 atoms, 48 k-points, 7 steps): 30 s on 4 vCPUs (AMD EPYC).", "r²SCAN single point with band energies, 2 runs (11 atoms, 48 k-points): 17 s (bands at 21 k-points) and 32 s (bands at 72 k-points) on 4 vCPUs (AMD EPYC).", "r²SCAN+SOC single point with band energies, 2 runs (11 atoms, 45 k-points): 15 s (bands at 8 k-points) and 27 s (with a search for the band edges over many further k-points) on 16 vCPUs (AMD EPYC).", "Together these used 21 vCPU-minutes."]}}